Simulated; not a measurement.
{"formula": "CrGeSe4", "space_group": "C2/m", "property": "magnetic ground state among collinear orders", "method": {"name": "r²SCAN+rVV10", "program": "dft", "known_error": "On metals of V to Ni other than oxides and halides in our tests, it told rightly whether a magnet has a net moment or is an antiferromagnet in 82 of 96, made strong magnets' net moments 14% too large on average, and gave moments to 13 of 22 that have no magnetic order. Its competing phases and elements may have used any of our builds. Put on one zero, their energies agreed within 0.13 meV per atom in nine of ten, but about one magnetic run in fifty ended in another state."}, "notes": ["The moments are spins alone, and a site's is that within a sphere whose radius is about 0.4 of its atom's shortest bond.", "A label such as Se1 counts that element's sites, in the structure's order.", "Plain r²SCAN's moments in the antiferromagnetic metals that we tested were about right where the measured ones are large, but 1 to 2 μB too high where those are about 2 μB or less. Plain r²SCAN also gives moments, small or large, to many metals that have no magnetic order.", "Without a U, r²SCAN+rVV10 can turn an insulating sulfide or selenide with moments into a metal, as r²SCAN did GaV₄S₈ in our tests, though most such metals had no gap in HSE06 either."], "caution": "Some of these results are doubtful; see the notes after them.", "values": {"magnetic_order": "antiferromagnetic", "kind_of_order_is_decided_in_this_method": true, "net_moment_μB_per_formula_unit": 0.0, "site_moments_μB": {"Cr": [2.68, -2.68], "Se1": [0.1, -0.1], "Se2": [0.15, -0.15]}, "list_of_orders": [{"order": "the ground state's order (spins opposed in none of the Cr–Cr pairs at 3.48 Å, none at 6.22 Å and all at 6.40 Å)", "energy_meV_per_magnetic_atom": -27}, {"order": "spins opposed in none of the Cr–Cr pairs at 3.48 Å, half at 6.22 Å and all at 6.40 Å", "energy_meV_per_magnetic_atom": -21}, {"order": "spins opposed in all of the Cr–Cr pairs at 3.48 Å, half at 6.22 Å and all at 6.40 Å", "energy_meV_per_magnetic_atom": -18.5}, {"order": "spins opposed in none of the Cr–Cr pairs at 3.48 Å, all at 6.22 Å and all at 6.40 Å", "energy_meV_per_magnetic_atom": -17.4}, {"order": "parallel spins", "energy_meV_per_magnetic_atom": 0}]}, "structure": {"cell": {"a": 12.011, "b": 3.482, "c": 6.366, "beta": 101.13}, "sites": [["Cr", "2a", 0, 0, 0], ["Ge", "2d", 0, 0.5, 0.5], ["Se", "4i", 0.124, 0, 0.3617], ["Se", "4i", 0.3782, 0, 0.126]], "relaxed_in": "r²SCAN+rVV10", "starting_structure": "a calculated one from the Alexandria database"}, "ground_state": {"method": "r²SCAN+rVV10", "program": "dft", "energy_above_hull_meV_per_atom": 90}, "notes_on_the_results": {"notes": ["By their coarse meshes of k-points, the list's energies can be several meV off.", "Spins are parallel out to 6.25 Å, and opposed in all of the Cr–Cr pairs at 6.37 Å and in none at 6.96 Å. The spins form alternating (001) layers, 6.2 Å apart.", "This is the lowest state found from nine collinear starts. The list's distances and energies, per Cr, are from rougher runs with fewer k-points, on the structure relaxed from parallel spins. With the two compared states relaxed and with the full k-points, this state lies 24 meV per Cr below parallel spins. The list leaves out further states, from +8.2 up."]}}